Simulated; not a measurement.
{"series": "on hydroxylated α-Al₂O₃(0001), with 15.3 bridging OH per nm²: first SiHL₃ binds at O–H and loses L as HL; and in this step the grafted group loses L as HL to another O–H", "what_changes": "the ligand L", "about": "These values are gathered from the members' own records, and the series may have further members that aren't given here. A pair of members is compared in the methods that have both. The methods disagree on it if two put it in opposite orders, each by more than any stated margin, and it's otherwise too close to tell if one is within that margin. Signs are counted likewise. A percentage is null where the mean size is within the margin. Agreement between methods doesn't show that they're right.", "quantities": [{"quantity": "the barrier from the lowest earlier minimum on the surface to the saddle, in eV", "methods_and_checks": ["Plane-wave PAW DFT on slabs in the DFT code, with no zero-point terms. A learned potential proposed the structures, r²SCAN+rVV10 converged them, and any other method is a single point on those. This sort of step missed our check against measurements. Against 4 measured apparent activation energies, of silanes with silica's OH and of water with Al–CH₃, with zero-point terms added, r²SCAN+rVV10 was off by 0.27 eV on average (31% of their mean size), and too low in 2. On the same structures the error was 0.26 eV (30%) in HSE06-D3(BJ), 0.28 eV (33%) in rev-vdW-DF2, 0.48 eV (56%) in RPBE. Of 5 differences over 0.3 eV between those cases, r²SCAN+rVV10 had the right sign in 3, and was off by 0.45 eV (55%) on average. One reference was measured in supercritical CO₂, and one is our slope through two measured rates. No barrier of a metal precursor, or on a nitride, was checked. As a rough test of energies, one molecule's ligand exchanges in r²SCAN+rVV10 released this share of a whole cycle's measured heat, which includes the film's condensation: 72% for Al₂O₃. RPBE has no dispersion term, so can put a state that dispersion binds, as it does a large adsorbed molecule, far too high. The methods' agreement is therefore also counted without it."], "members": [{"member": "Cl", "r²SCAN+rVV10": 0.48, "HSE06-D3(BJ)": 0.42, "rev-vdW-DF2": 0.44, "RPBE": 0.53, "ωB97M-V": 0.49}, {"member": "NMe₂", "note": "Its own record lists a doubt.", "r²SCAN+rVV10": 0.88, "HSE06-D3(BJ)": 0.89, "rev-vdW-DF2": 0.76, "RPBE": 0.97, "ωB97M-V": 1.01}], "agreement": {"margin": 0.03, "all methods but RPBE": {"on_each_member's_sign": {"agree": 2, "disagree": 0}, "on_each_pair's_order": {"agree": 1, "disagree": 0}}, "all methods": {"on_each_member's_sign": {"agree": 2, "disagree": 0}, "on_each_pair's_order": {"agree": 1, "disagree": 0}}, "HSE06-D3(BJ) against r²SCAN+rVV10": {"on_each_member's_sign": {"agree": 2, "disagree": 0}, "on_each_pair's_order": {"agree": 1, "disagree": 0}, "mean_difference": -0.025, "mean_absolute_difference_as_percent_of_the_mean_size": 5.1, "mean_absolute_difference_in_changes_between_members_as_percent_of_their_mean_size": 17.5}, "rev-vdW-DF2 against r²SCAN+rVV10": {"on_each_member's_sign": {"agree": 2, "disagree": 0}, "on_each_pair's_order": {"agree": 1, "disagree": 0}, "mean_difference": -0.08, "mean_absolute_difference_as_percent_of_the_mean_size": 11.8, "mean_absolute_difference_in_changes_between_members_as_percent_of_their_mean_size": 20.0}, "ωB97M-V against r²SCAN+rVV10": {"on_each_member's_sign": {"agree": 2, "disagree": 0}, "on_each_pair's_order": {"agree": 1, "disagree": 0}, "mean_difference": 0.07, "mean_absolute_difference_as_percent_of_the_mean_size": 10.3, "mean_absolute_difference_in_changes_between_members_as_percent_of_their_mean_size": 30.0}, "RPBE against r²SCAN+rVV10": {"on_each_member's_sign": {"agree": 2, "disagree": 0}, "on_each_pair's_order": {"agree": 1, "disagree": 0}, "mean_difference": 0.07, "mean_absolute_difference_as_percent_of_the_mean_size": 10.3, "mean_absolute_difference_in_changes_between_members_as_percent_of_their_mean_size": 10.0}}}, {"quantity": "the largest rise on the whole way from the reactants to the products, any desorption included, in eV", "methods_and_checks": ["Plane-wave PAW DFT on slabs in the DFT code, with no zero-point terms. A learned potential proposed the structures, r²SCAN+rVV10 converged them, and any other method is a single point on those. This sort of step missed our check against measurements. Against 4 measured apparent activation energies, of silanes with silica's OH and of water with Al–CH₃, with zero-point terms added, r²SCAN+rVV10 was off by 0.27 eV on average (31% of their mean size), and too low in 2. On the same structures the error was 0.26 eV (30%) in HSE06-D3(BJ), 0.28 eV (33%) in rev-vdW-DF2, 0.48 eV (56%) in RPBE. Of 5 differences over 0.3 eV between those cases, r²SCAN+rVV10 had the right sign in 3, and was off by 0.45 eV (55%) on average. One reference was measured in supercritical CO₂, and one is our slope through two measured rates. No barrier of a metal precursor, or on a nitride, was checked. As a rough test of energies, one molecule's ligand exchanges in r²SCAN+rVV10 released this share of a whole cycle's measured heat, which includes the film's condensation: 72% for Al₂O₃. RPBE has no dispersion term, so can put a state that dispersion binds, as it does a large adsorbed molecule, far too high. The methods' agreement is therefore also counted without it."], "members": [{"member": "Cl", "r²SCAN+rVV10": 0.64, "HSE06-D3(BJ)": 0.61, "rev-vdW-DF2": 0.55, "RPBE": 0.53, "ωB97M-V": 0.59}, {"member": "NMe₂", "note": "Its own record lists a doubt.", "r²SCAN+rVV10": 0.88, "HSE06-D3(BJ)": 0.89, "rev-vdW-DF2": 0.76, "RPBE": 0.97, "ωB97M-V": 1.01}], "agreement": {"margin": 0.03, "all methods but RPBE": {"on_each_member's_sign": {"agree": 2, "disagree": 0}, "on_each_pair's_order": {"agree": 1, "disagree": 0}}, "all methods": {"on_each_member's_sign": {"agree": 2, "disagree": 0}, "on_each_pair's_order": {"agree": 1, "disagree": 0}}, "HSE06-D3(BJ) against r²SCAN+rVV10": {"on_each_member's_sign": {"agree": 2, "disagree": 0}, "on_each_pair's_order": {"agree": 1, "disagree": 0}, "mean_difference": -0.01, "mean_absolute_difference_as_percent_of_the_mean_size": 2.6, "mean_absolute_difference_in_changes_between_members_as_percent_of_their_mean_size": 16.7}, "rev-vdW-DF2 against r²SCAN+rVV10": {"on_each_member's_sign": {"agree": 2, "disagree": 0}, "on_each_pair's_order": {"agree": 1, "disagree": 0}, "mean_difference": -0.105, "mean_absolute_difference_as_percent_of_the_mean_size": 13.8, "mean_absolute_difference_in_changes_between_members_as_percent_of_their_mean_size": 12.5}, "ωB97M-V against r²SCAN+rVV10": {"on_each_member's_sign": {"agree": 2, "disagree": 0}, "on_each_pair's_order": {"agree": 1, "disagree": 0}, "mean_difference": 0.04, "mean_absolute_difference_as_percent_of_the_mean_size": 11.8, "mean_absolute_difference_in_changes_between_members_as_percent_of_their_mean_size": 75.0}, "RPBE against r²SCAN+rVV10": {"on_each_member's_sign": {"agree": 2, "disagree": 0}, "on_each_pair's_order": {"agree": 1, "disagree": 0}, "mean_difference": -0.01, "mean_absolute_difference_as_percent_of_the_mean_size": 13.2, "mean_absolute_difference_in_changes_between_members_as_percent_of_their_mean_size": 83.3}}}, {"quantity": "the reaction energy, in eV", "methods_and_checks": ["Plane-wave PAW DFT on slabs in the DFT code, with no zero-point terms. A learned potential proposed the structures, r²SCAN+rVV10 converged them, and any other method is a single point on those. This sort of step missed our check against measurements. Against 4 measured apparent activation energies, of silanes with silica's OH and of water with Al–CH₃, with zero-point terms added, r²SCAN+rVV10 was off by 0.27 eV on average (31% of their mean size), and too low in 2. On the same structures the error was 0.26 eV (30%) in HSE06-D3(BJ), 0.28 eV (33%) in rev-vdW-DF2, 0.48 eV (56%) in RPBE. Of 5 differences over 0.3 eV between those cases, r²SCAN+rVV10 had the right sign in 3, and was off by 0.45 eV (55%) on average. One reference was measured in supercritical CO₂, and one is our slope through two measured rates. No barrier of a metal precursor, or on a nitride, was checked. As a rough test of energies, one molecule's ligand exchanges in r²SCAN+rVV10 released this share of a whole cycle's measured heat, which includes the film's condensation: 72% for Al₂O₃. RPBE has no dispersion term, so can put a state that dispersion binds, as it does a large adsorbed molecule, far too high. The methods' agreement is therefore also counted without it."], "members": [{"member": "Cl", "r²SCAN+rVV10": 0.51, "HSE06-D3(BJ)": 0.5, "rev-vdW-DF2": 0.42, "RPBE": 0.1, "ωB97M-V": 0.45}, {"member": "NMe₂", "note": "Its own record lists a doubt.", "r²SCAN+rVV10": 0.18, "HSE06-D3(BJ)": 0.16, "rev-vdW-DF2": 0.12, "RPBE": -0.74, "ωB97M-V": 0.2}], "agreement": {"margin": 0.03, "all methods but RPBE": {"on_each_member's_sign": {"agree": 2, "disagree": 0}, "on_each_pair's_order": {"agree": 1, "disagree": 0}}, "all methods": {"on_each_member's_sign": {"agree": 1, "disagree": 1}, "on_each_pair's_order": {"agree": 1, "disagree": 0}}, "HSE06-D3(BJ) against r²SCAN+rVV10": {"on_each_member's_sign": {"agree": 2, "disagree": 0}, "on_each_pair's_order": {"agree": 1, "disagree": 0}, "mean_difference": -0.015, "mean_absolute_difference_as_percent_of_the_mean_size": 4.3, "mean_absolute_difference_in_changes_between_members_as_percent_of_their_mean_size": 3.0}, "rev-vdW-DF2 against r²SCAN+rVV10": {"on_each_member's_sign": {"agree": 2, "disagree": 0}, "on_each_pair's_order": {"agree": 1, "disagree": 0}, "mean_difference": -0.075, "mean_absolute_difference_as_percent_of_the_mean_size": 21.7, "mean_absolute_difference_in_changes_between_members_as_percent_of_their_mean_size": 9.1}, "ωB97M-V against r²SCAN+rVV10": {"on_each_member's_sign": {"agree": 2, "disagree": 0}, "on_each_pair's_order": {"agree": 1, "disagree": 0}, "mean_difference": -0.02, "mean_absolute_difference_as_percent_of_the_mean_size": 11.6, "mean_absolute_difference_in_changes_between_members_as_percent_of_their_mean_size": 24.2}, "RPBE against r²SCAN+rVV10": {"on_each_member's_sign": {"agree": 1, "disagree": 1}, "on_each_pair's_order": {"agree": 1, "disagree": 0}, "mean_difference": -0.665, "mean_absolute_difference_as_percent_of_the_mean_size": 192.8, "mean_absolute_difference_in_changes_between_members_as_percent_of_their_mean_size": 154.5}}}]}